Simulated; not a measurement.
{"formula": "CoRh2Ga4", "space_group": "R-3m", "property": "magnetic ground state among collinear orders", "method": {"name": "r²SCAN", "program": "dft", "known_error": "On metals of V to Ni other than oxides and halides in our tests, it told rightly whether a magnet has a net moment or is an antiferromagnet in 82 of 96, made strong magnets' net moments 14% too large on average, and gave moments to 13 of 22 that have no magnetic order. Its competing phases and elements may have used any of our builds. Put on one zero, their energies agreed within 0.13 meV per atom in nine of ten, but about one magnetic run in fifty ended in another state."}, "notes": ["The moments are spins alone, and a site's is that within a sphere whose radius is about 0.4 of its atom's shortest bond.", "r²SCAN puts the magnetic metals Cr, Fe and Co too low in energy beside many of their compounds, so one that has been made can seem unstable, most of all where that element is among its competing phases.", "Plain r²SCAN's moments in the antiferromagnetic metals that we tested were about right where the measured ones are large, but 1 to 2 μB too high where those are about 2 μB or less. Plain r²SCAN also gives moments, small or large, to many metals that have no magnetic order."], "caution": "Some of these results are doubtful; see the notes after them.", "values": {"magnetic_order": "antiferromagnetic", "kind_of_order_is_decided_in_this_method": true, "net_moment_μB_per_formula_unit": 0.0, "site_moments_μB": {"Co": [1.18, -1.18]}, "list_of_orders": [{"order": "the ground state's order (spins opposed in 2/3 of the Co–Co pairs at 4.17 Å, 2/3 at 7.10 Å and 1/3 at 7.23 Å)", "energy_meV_per_magnetic_atom": -13.9}, {"order": "spins opposed in 2/3 of the Co–Co pairs at 4.17 Å, 1/3 at 7.10 Å and 2/3 at 7.23 Å", "energy_meV_per_magnetic_atom": -3.8}, {"order": "spins opposed in 2/3 of the Co–Co pairs at 4.17 Å, 1/3 at 7.10 Å and 1/3 at 7.23 Å", "energy_meV_per_magnetic_atom": -1.6}, {"order": "parallel spins", "energy_meV_per_magnetic_atom": 0}]}, "structure": {"cell": {"a": 4.169, "c": 20.073}, "sites": [["Co", "3a", 0, 0, 0], ["Rh", "6c", 0, 0, 0.254], ["Ga", "6c", 0, 0, 0.1283], ["Ga", "6c", 0, 0, 0.3807]], "relaxed_in": "r²SCAN", "starting_structure": "a calculated one from the Alexandria database"}, "ground_state": {"method": "r²SCAN", "program": "dft", "energy_above_hull_meV_per_atom": 53}, "notes_on_the_results": {"notes": ["By their coarse meshes of k-points, the list's energies can be several meV off.", "Spins are opposed in 2/3 of the Co–Co pairs at 4.17 Å.", "This is the lowest state found from seven collinear starts. The list's distances and energies, per Co, are from rougher runs with fewer k-points, on the structure relaxed from parallel spins. With the two compared states relaxed and with the full k-points, this state lies 10.9 meV per Co below parallel spins. The list leaves out further states, from +14.9 up.", "By our own fit to the orders' energies, the couplings compete. So a non-collinear order, which this search leaves out, is likely to be lower.", "In its magnetic order, a distortion strains the crystal by up to 0.3% and shifts atoms by up to 0.01 Å, which is averaged out in the structure that is given."]}}